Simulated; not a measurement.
{"formula": "MoS2", "space_group": "P6_3/mmc", "property": "point defect", "of": {"defect": "interstitial C"}, "method": {"name": "r²SCAN+rVV10 supercell at one k-point, searched from several starting structures in PBEsol, corrected for its size, and set against HSE06's band edges, with the energies of the states that are stable or nearly so from a larger supercell of 114 atoms", "program": "VASP 6.6.1, with our DFT code for the band edges and the permittivity, and pydefect 0.10.1 for the correction", "known_error": "This sort of defect wasn't checked systematically, but donors' levels deeper than 0.1 eV were 0.4 eV from measured ones on average, and anion vacancies' 0.6 eV; formation energies were 0.5 eV off for Schottky and Frenkel pairs, nearly all in halides, and a like calculation of neutral oxygen vacancies was 0.8 eV off; those tests had no larger supercell."}, "notes": ["Charges from +4 to −2 were calculated, in a supercell of 54 atoms whose images lie 9.5 Å apart. There, at one mean-value k-point, away from Γ, VASP relaxed 32 defect structures with PBEsol, and then, with r²SCAN+rVV10, the best at each charge that the defect held. A relaxation stops, often at its first step in the second functional, once it is predicted to gain under 4 meV more in the first or 8 meV in the second, and that gain is counted. One that runs out of steps may have up to 50 meV left. The size correction (after Kumagai and Oba) uses a static permittivity of 5.8 to 14.8 by axis."], "caution": "Some of these results are doubtful; see the notes after them.", "values": {"host_band_gap_eV": 1.47, "stable_charges": [0, -1, -2], "transition_levels": [{"charges": "0/-1", "above_valence_band_eV": 0.68, "below_conduction_band_eV": 0.79}, {"charges": "-1/-2", "above_valence_band_eV": 1.1, "below_conduction_band_eV": 0.38}], "formation_energy_with_fermi_level_at_valence_band_top_eV": {"+2": 4.4, "+1": 4.01, "0": 3.7, "-1": 4.38, "-2": 5.48}, "formation_energy_with_fermi_level_in_mid_gap_eV": 3.64, "growth_for_these_energies": {"favours_the_defect": "most", "chemical_potentials_from_elements_at_0_K_eV": {"C": 0.0}, "in_equilibrium_with": ["elemental C"]}, "unpaired_electrons": {"0": null, "-1": 1, "-2": 0}, "capture_of_a_carrier": {"charge_before": 0, "captures": "electron", "zero_phonon_line_eV": 0.79, "relaxation_energy_eV": 0.44, "mean_phonon_energy_meV": 23, "huang_rhys_factor": 19.4, "classical_barrier_to_nonradiative_capture_eV": 0.07, "emission_peak_if_radiative_eV": null, "emission_width_at_300_K_eV": null}}, "structure": {"cell": {"a": 3.173, "c": 12.435}, "sites": [["Mo", "2c", "1/3", "2/3", 0.25], ["S", "4f", "1/3", "2/3", 0.6249]], "relaxed_in": "r²SCAN+rVV10", "starting_structure": "a measured one from the Crystallography Open Database"}, "ground_state": {"method": "r²SCAN+rVV10", "program": "our DFT code", "energy_above_hull_meV_per_atom": 0, "magnetic_order": "none"}, "notes_on_the_results": {"notes": ["Aligned by the mean electrostatic potential, HSE06's valence-band top lies 0.28 eV below r²SCAN+rVV10's, and its conduction-band bottom 0.18 eV above r²SCAN+rVV10's, whose gap is 1.02 eV with the supercell's settings. Unless it is said below, a deep level stays put while those edges move, so its depth changes by that edge's shift.", "With r²SCAN+rVV10, VASP also relaxed the states that are stable or nearly so in a larger supercell, of 114 atoms whose images lie 13.8 Å apart, and corrected them likewise. That changed their energies by +0.01 eV at +1, −0.01 eV at 0, −0.05 eV at −1 and +0.03 eV at −2. The results include those changes, while the structures, the relaxation that follows a capture and any other state's energy are the first cell's. Counting from the valence-band top, the first cell alone gave (0/−1) at 0.72 eV; (−1/−2) at 1.02 eV.", "No positive state was found to be stable in the gap (though the crossing (+1/0) lies only 0.31 eV inside the valence band).", "At a charge of 0, it has 1 S at 1.65 Å, and one S atom has moved 1.0 Å away from it. At a charge of −1, with one unpaired electron and 70% of the atoms' spin on one S and one Mo, it has 1 S at 1.66 Å, and one S atom has moved 1.0 Å away from it. At a charge of −2, it has 1 S at 1.68 Å, and one S atom has moved 1.0 Å away from it.", "At a charge of +2 it or the atoms near it can rearrange, but the best such structure that was found misses being stable by 0.70 eV where it comes nearest: it has 1 S at 1.61 Å and 1 Mo at 1.95 Å, and one S atom has moved 1.0 Å away from it.", "At a charge of 0 the defect can capture an electron from the conduction-band bottom, which frees 0.79 eV. The atoms then move, by 4.3 amu^½ Å in mass-weighted distance, and give 0.44 eV to phonons, so the emission peaks at 0.35 eV. By the forces that set off that motion, the phonons' mean energy is 23 meV, and so the Huang–Rhys factor is 19. That makes the band 0.23 eV wide at half its height in the cold, and 0.37 eV at 300 K. The two states' parabolas cross 0.07 eV up, which is the classical barrier to capture without light. Any error in HSE06's gap passes into these energies. Stiff modes rule the phonons' mean energy, so the Huang–Rhys factor is a lower bound. By these energies so much of what the capture frees goes to phonons that it would hardly give light, so its peak and width are only for information. In our tests in GaN, this method's emission peaks were 0.15 to 0.9 eV too low.", "At a charge of 0 at least one starting structure didn't settle, or rearranged the whole cell, and is left out. The spin isn't settled, since in the first supercell, with two unpaired electrons the charge of 0 lies only about 0.13 eV higher than with none.", "At a charge of +1, where it isn't stable, the last carriers may be the band's own, which only so small a cell holds near the defect. Each charge's spin was chosen at a k-point that splits degenerate levels, and in PBEsol unless another came close there, so a higher one may be the true one. Only its likeliest places were calculated, so a lower one may have been missed. Only the nearest neighbours are listed, so longer bonds may be left out.", "The functionals r²SCAN+rVV10 and HSE06 agree that this defect can turn negative (an acceptor level), and that it is stable at a charge of 0, −1 and −2. A level counts here however deep it is, and needn't dope the crystal. Of the levels that can be compared, (0/−1) differs most: r²SCAN+rVV10 and HSE06 put it 46% and 56% of the way up their gaps, and differ by 10% of the gap. These results aren't independent: the hybrid starts from r²SCAN+rVV10's structures and spins and tries no other charge, and r²SCAN+rVV10 takes HSE06's band edges. The defect wasn't calculated in DD-RSH-CAM.", "Across a series of dopants between the atoms in this crystal, r²SCAN+rVV10 and HSE06 mostly agree on the trend of the levels that both give as values. Among 18 dopants, 64 pairs of those levels have the same charges and lie at least 5% of the gap apart in some functional, and both put 55 of these pairs in the same order. That leaves out any level that one of them doesn't settle, on which they may agree less. On whether a dopant can turn positive, negative, both or neither anywhere in the gap, they agree for 22 of the 23 whose stable charges both give. DD-RSH-CAM has too few of those levels to be compared.", "The remaining notes are on the crystal's structure and ground state.", "At its size, the gap in r²SCAN+rVV10 is typically 20 to 40% too narrow, by our tests, and can be under half the real one."]}, "run_times": {"this_property": ["Our DFT code, r²SCAN single point, 2 runs (6 atoms): 4 s (98 k-points) and 9 s (432 k-points) on 4 vCPUs (Intel Xeon).", "Our DFT code, r²SCAN single point with band energies, 4 runs (6 atoms): from 7 s (98 k-points, bands at 8 k-points) to 11 s (98 k-points, bands at 79 k-points) on 4 vCPUs (Intel Xeon), summing to 34 s.", "Our DFT code, HSE06 single point with band energies (6 atoms, 243 k-points, bands at 4 k-points): 47 s on 16 vCPUs (Intel Xeon).", "Our DFT code, r²SCAN DFPT Γ-point phonons, permittivity and Born charges with their ground state (6 atoms, 243 k-points, further k-points of its own for the field's response): 12 s on 16 vCPUs (Intel Xeon).", "pydefect, finite-size charge corrections, 33 runs: 2 to 4 s each on 4 vCPUs (AMD EPYC), summing to 2.0 min.", "Its runs, timed or not, include those on the perfect crystal, and any on an element, but not those behind its hull of competing phases."]}}